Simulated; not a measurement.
{"formula": "ZrPtAu", "space_group": "Cmcm", "property": "relaxed structure and formation energy", "method": {"name": "r²SCAN", "program": "dft", "known_error": "On alloys and other crystals with few anions or none in our tests, it missed measured formation enthalpies by 0.05 eV per atom and volumes by 1.5% on average. Its competing phases and elements may have used any of our builds. Put on one zero, their energies agreed within 0.13 meV per atom in nine of ten, but about one magnetic run in fifty ended in another state."}, "notes": ["A learned potential took the relaxation's first steps, and DFT finished it. No distortion of lower symmetry was looked for, except any that an order of spins or orbitals brings, so the crystal may be unstable against one.", "The values with spin–orbit coupling rest on a further run, with no atom moved. All the others leave it out.", "The hull is built from a list of measured and predicted phases of these elements, in the same method. Most of those were relaxed by a learned potential and then loosely by DFT, which in a few left the potential's cell as it was.", "In our tests the cohesive energies of 22 transition metals missed by 0.4 eV per atom on average, and a compound carries its elements' errors in proportion.", "The states at the Fermi level are averaged over about 0.1 eV.", "The formation energy is relative to ω-Zr (lower in r²SCAN than its usual form), fcc Pt and fcc Au.", "Our list of phases has no other structure of this formula, so none was compared."], "values": {"formation_energy_eV_per_atom": -0.975, "energy_above_hull_meV_per_atom": 0, "cohesive_energy_eV_per_atom": 5.91, "band_gap_eV": 0.0, "states_at_fermi_level_per_eV_per_atom": 0.33, "unenhanced_sommerfeld_coefficient_mJ_per_K2_per_mol_of_atoms": 0.77, "density_g_per_cm3": 14.82, "volume_Å3_per_atom": 18.05, "magnetic_order": "none", "formation_energy_with_spin_orbit_eV_per_atom": -0.97, "band_gap_with_spin_orbit_eV": 0.0, "states_at_fermi_level_with_spin_orbit_per_eV_per_atom": 0.33, "dimensions_of_bonding": 3, "is_polar": false, "nearest_neighbours_Å": {"Zr–Pt": 2.8, "Au–Au": 2.83}, "neighbours": {"Zr": "5 Pt (2 at 2.80, 2 at 2.86 and 1 at 2.96 Å), 5 Au (2 at 2.88, 1 at 2.90 and 2 at 2.95 Å) and 4 Zr at 3.53 Å", "Pt": "5 Zr (2 at 2.80, 2 at 2.86 and 1 at 2.96 Å), 3 Au (1 at 2.84 and 2 at 2.91 Å) and 2 Pt at 3.02 Å", "Au": "2 Au at 2.83 Å, 3 Pt (1 at 2.84 and 2 at 2.91 Å) and 5 Zr (2 at 2.88, 1 at 2.90 and 2 at 2.95 Å)"}, "lowest_mixture_of_other_formulas": [{"formula": "Zr2PtAu3", "space_group": "P4mm", "share_of_atoms": 0.667, "formation_energy_eV_per_atom": -0.811, "structure_is_from": "OQMD"}, {"formula": "Zr7Pt10", "space_group": "Cmce", "share_of_atoms": 0.172, "formation_energy_eV_per_atom": -1.187, "structure_is_from": "the Materials Project"}, {"formula": "ZrPt3", "space_group": "P6_3/mmc", "share_of_atoms": 0.162, "formation_energy_eV_per_atom": -1.119, "structure_is_from": "the Materials Project"}], "energy_above_that_mixture_meV_per_atom": -50}, "structure": {"cell": {"a": 4.985, "b": 8.701, "c": 4.992}, "sites": [["Zr", "4c", 0, 0.2425, 0.25], ["Pt", "4c", 0, 0.9028, 0.25], ["Au", "4c", 0, 0.5762, 0.25]], "relaxed_in": "r²SCAN", "before_relaxation": {"source": "a calculated one from the Alexandria database", "space_group": "Cmcm", "cell": {"a": 5.016, "b": 8.779, "c": 5.024}, "sites": [["Zr", "4c", 0, 0.2422, 0.25], ["Pt", "4c", 0, 0.903, 0.25], ["Au", "4c", 0, 0.5766, 0.25]]}}, "notes_on_the_results": {"notes": ["The relaxed crystal is itself among the listed phases, one from Alexandria.", "No lower state came from starting with parallel spins."]}, "run_times": {"relaxation_and_ground_state": ["The learned potential PET-MAD, first guess at the structure, which DFT may not use (6 atoms): 14 s on 4 vCPUs (Intel Xeon).", "r²SCAN single point, 5 runs (6 atoms): from 8 s (96 k-points, spin-polarised) to 16 s (300 k-points, spin-polarised, light settings) on 4 vCPUs (AMD EPYC), summing to 60 s.", "r²SCAN relaxation (6 atoms, 360 k-points, 5 steps): 16 s on 4 vCPUs (AMD EPYC).", "r²SCAN relaxation (6 atoms, 800 k-points, 5 steps): 12 s on 16 vCPUs (AMD EPYC).", "r²SCAN single point with band energies (6 atoms, 448 k-points, bands at 342 k-points): 9 s on 16 vCPUs (AMD EPYC).", "r²SCAN single point with density of states (6 atoms, 216 k-points, 1,728-point k-mesh for the density of states): 21 s on 4 vCPUs (AMD EPYC).", "r²SCAN+SOC single point with density of states (6 atoms, 216 k-points, 1,728-point k-mesh for the density of states): 23 s on 16 vCPUs (AMD EPYC).", "Together these used 19 vCPU-minutes."]}}